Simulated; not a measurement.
{"subject": "Segregation of S in place of Si to the Σ5 (210)[001] symmetric tilt boundary of NiSi2 (fluorite)", "series": ["Guests in place of Si at the Σ5 (210)[001] symmetric tilt boundary of NiSi2 (fluorite), in which the guest changes", "S in place of Si at the grain boundaries of NiSi2 (fluorite), in which the boundary changes"], "method": "Plane-wave PAW r²SCAN, at a cutoff of 480 eV, with no spin–orbit coupling, zero-point energy or entropy. The periodic cell has 252 sites and one guest for every 1.30 nm² of the boundary, 10.8 Å from its images. Its size is fixed, and its second boundary, whose atoms are held, is 12.9 Å away. The learned potential PET-MAD proposed forms at the boundary from 115 starts. r²SCAN relaxed 9 of those forms, mostly the likeliest to be lowest. The perfect crystal, in a cell of 96 sites, was searched likewise. Throughout, the perfect crystal included, the guest replaces one Si atom. It may prefer another sort of site, which isn't compared here. A guest beside a vacancy wasn't tried, and a large one may lie lower there. Relaxations ran to 0.015 eV/Å, looser than the program's default, on 3 k-points with a Gaussian smearing of 0.25 eV. Each energy is a single point on 19 k-points, at a smearing of 0.15 eV, with a search for lower electronic states, extrapolated to no smearing. In those the program solves a few k-points and interpolates to the rest, which isn't its default, and the search's trials take a coarser mesh. The other cells' meshes are about as dense. The other methods are such single points on r²SCAN's lowest structures, scaled to their own volume of NiSi2: PBEsol (360 eV, lengths × 1.0007) and RPBE (360 eV, lengths × 1.0174). Neighbours are an element's atoms up to 1.25 times as far as its nearest. A segregation energy is a form's energy less that of the guest's lowest form in the perfect crystal, so a negative one means that the boundary binds it. Whether the guest would dissolve or precipitate isn't tested.", "known_errors": "In our tests on 6 cases in conducting compounds, twice the area moved the lowest segregation energy by 0.03 eV on average (3% of the mean size, and at most 0.05 eV), and the change in the work of separation by 0.02 eV on average (2% of the mean size, and at most 0.03 eV). Harder searches on other potentials found a form over 0.05 eV lower, in the bulk or at the boundary, in 1 of 20 random cases, and on the faces in 1 of 20. The wider cells were of NiAl, RuAl and TiN, the searches were in those, ZrN and TaN, and neither had a silicide or an antisite. ", "lab_check": "Too few measurements could be compared to pass or fail our segregation energies in conducting compounds. Against the only one, a loosely measured free energy in NiAl, r²SCAN bound the guest too strongly, by 438% of the measured size.", "clean_boundary": {"method": "r²SCAN", "crystal": "fluorite", "sigma": 5, "disorientation_deg": 36.87, "energy_J_m2": 0.953, "excess_volume_A": 0.22, "roomiest_hole_radius_A": 2.45, "roomiest_hole_radius_in_the_bulk_A": 2.33, "repeat_in_coincidence_cells": 2, "found_by": "A search of 6,243 trials on interatomic potentials, ranked by the learned PET-MAD, varied the grains' slide, the boundary's number of atoms and its repeat, at the crystal's composition. r²SCAN relaxed the lowest candidates, and this is the lowest of those that ended soundly, or the simplest that ties with it. Another form lies within 3% of its energy."}, "in_the_perfect_crystal": [{"form": "in place of Si", "r²SCAN": {"site_without_the_guest": {"neighbours": "4 Ni at a mean 2.33 Å and 6 Si at a mean 2.69 Å", "Voronoi_volume_A3": 14.0}, "guest_to_neighbours_A": {"Ni": [2.35, 2.35, 2.36, 2.36], "Si": [2.76, 2.77, 2.77, 2.77, 2.77, 2.78]}, "guest_Voronoi_volume_A3": 14.9, "largest_move_of_the_host_A": 0.08, "guest_Bader_charge_e": -0.58}}], "at_the_boundary": [{"form": "in place of Si, 1.0 Å from the plane", "such_places_per_nm2": 1.54, "r²SCAN": {"site_without_the_guest": {"neighbours": "3 Ni at a mean 2.36 Å and 4 Si at a mean 2.53 Å", "Voronoi_volume_A3": 15.1}, "guest_to_neighbours_A": {"Ni": [2.3, 2.45, 2.62], "Si": [2.33, 2.37, 2.82]}, "guest_Voronoi_volume_A3": 16.4, "largest_move_of_the_host_A": 0.37, "guest_Bader_charge_e": -0.96, "segregation_energy_eV": -1.11}}, {"form": "in place of Si, 0.5 Å from the plane (the roomiest site)", "such_places_per_nm2": 1.54, "r²SCAN": {"site_without_the_guest": {"neighbours": "1 Ni at a mean 2.24 Å and 4 Si at a mean 2.42 Å", "Voronoi_volume_A3": 16.6}, "guest_to_neighbours_A": {"Si": [2.31, 2.35, 2.41, 2.55], "Ni": [2.31]}, "guest_Voronoi_volume_A3": 16.7, "largest_move_of_the_host_A": 0.16, "guest_Bader_charge_e": -1.22, "segregation_energy_eV": -1.06}}, {"form": "in place of Si, 1.3 Å from the plane", "such_places_per_nm2": 1.54, "r²SCAN": {"site_without_the_guest": {"neighbours": "4 Ni at a mean 2.41 Å and 6 Si at a mean 2.69 Å", "Voronoi_volume_A3": 14.2}, "guest_off_that_site_A": 1.24, "guest_to_neighbours_A": {"Si": [2.16, 2.21], "Ni": [2.2]}, "guest_Voronoi_volume_A3": 17.6, "largest_move_of_the_host_A": 0.57, "guest_Bader_charge_e": -1.21, "segregation_energy_eV": -1.03}}, {"form": "in place of Si, 0.9 Å from the plane", "such_places_per_nm2": 1.54, "r²SCAN": {"site_without_the_guest": {"neighbours": "4 Ni at a mean 2.34 Å and 4 Si at a mean 2.70 Å", "Voronoi_volume_A3": 15.2}, "guest_to_neighbours_A": {"Ni": [2.23, 2.38, 2.4, 2.48], "Si": [2.42, 2.7, 2.93]}, "guest_Voronoi_volume_A3": 16.0, "largest_move_of_the_host_A": 0.23, "guest_Bader_charge_e": -0.76, "segregation_energy_eV": -0.98}}, {"form": "in place of Si, 0.3 Å from the plane", "such_places_per_nm2": 1.54, "r²SCAN": {"site_without_the_guest": {"neighbours": "3 Ni at a mean 2.33 Å and 6 Si at a mean 2.62 Å", "Voronoi_volume_A3": 14.2}, "guest_off_that_site_A": 0.73, "guest_to_neighbours_A": {"Si": [2.16, 2.46], "Ni": [2.26, 2.36]}, "guest_Voronoi_volume_A3": 16.4, "largest_move_of_the_host_A": 0.42, "guest_Bader_charge_e": -1.1, "segregation_energy_eV": -0.95}}, {"form": "in place of Si, 1.0 Å from the plane", "such_places_per_nm2": 1.54, "r²SCAN": {"site_without_the_guest": {"neighbours": "3 Ni at a mean 2.35 Å and 5 Si at a mean 2.61 Å", "Voronoi_volume_A3": 14.7}, "guest_off_that_site_A": 0.81, "guest_to_neighbours_A": {"Ni": [2.18], "Si": [2.22, 2.35]}, "guest_Voronoi_volume_A3": 17.1, "largest_move_of_the_host_A": 0.79, "guest_Bader_charge_e": -1.1, "segregation_energy_eV": -0.89}}, {"form": "in place of Si, 3.3 Å from the plane (the tightest site)", "such_places_per_nm2": 1.54, "r²SCAN": {"site_without_the_guest": {"neighbours": "4 Ni at a mean 2.31 Å and 6 Si at a mean 2.69 Å", "Voronoi_volume_A3": 13.8}, "guest_to_neighbours_A": {"Ni": [2.24, 2.33, 2.34, 2.39], "Si": [2.6, 2.72, 2.76, 2.8, 2.88, 2.91]}, "guest_Voronoi_volume_A3": 14.6, "largest_move_of_the_host_A": 0.11, "guest_Bader_charge_e": -0.59, "segregation_energy_eV": -0.08}}], "lowest_form": {"segregation_energy_eV": {"r²SCAN": -1.11, "PBEsol": -0.85, "RPBE": -0.88}, "agreement": "The methods agree on the sign. In r²SCAN, PBEsol and RPBE the boundary binds the guest. They span 0.26 eV, or 23% of the largest."}, "cohesion": {"method": "The cell is parted at the weakest cut that was found for the clean boundary (others may be as weak) by 13 Å of vacuum, with a dipole correction, and relaxed. The change in the work of separation is the guest's energy on the faces less that in its lowest form at the boundary (Rice and Wang's measure), so a positive one strengthens it and a negative one embrittles it. This is ideal brittle parting, with no plasticity, and it matters only as far as the guest gathers there. r²SCAN relaxed 5 of the potential's forms on the faces.", "lab_check": "Too few measurements could be compared to pass or fail our changes to cohesion in conducting compounds. r²SCAN had the right sign for 0 of 2 guests that mechanical tests find to strengthen NiAl's boundaries, or for 2 of 2 with the guest left where the cut finds it. No other compound was checked.", "with_the_guest_in_its_lowest_form_on_or_just_under_either_face": {"form": "in place of Si, in the outermost plane of a face that ends in Si", "r²SCAN": {"site_without_the_guest": {"neighbours": "2 Ni at a mean 2.29 Å and 2 Si at a mean 2.42 Å"}, "guest_to_neighbours_A": {"Ni": [2.25, 2.3], "Si": [2.32, 2.42]}, "largest_move_of_the_host_A": 0.12, "guest_Bader_charge_e": -0.89, "change_in_work_function_eV": 0.01, "segregation_energy_eV": -2.81}, "change_in_work_of_separation_eV_per_guest": {"r²SCAN": -1.7, "PBEsol": -1.64, "RPBE": -1.61}, "at_this_coverage": {"r²SCAN": {"J_m2": -0.21, "percent_of_the_clean_work": -9.9}}, "agreement": "The methods agree on the sign. In r²SCAN, PBEsol and RPBE it lowers the work of separation of the boundary. They span 0.09 eV, or 5% of the largest."}, "with_the_guest_left_where_that_cut_finds_it": {"form": "in place of Si, 0.8 Å beneath the outermost plane of a face that ends in Si, though open to the vacuum", "r²SCAN": {"site_without_the_guest": {"neighbours": "2 Ni at a mean 2.36 Å and 3 Si at a mean 2.53 Å"}, "guest_off_that_site_A": 0.44, "guest_to_neighbours_A": {"Si": [2.21], "Ni": [2.32, 2.43]}, "largest_move_of_the_host_A": 0.25, "guest_Bader_charge_e": -0.89, "change_in_work_function_eV": -0.02, "segregation_energy_eV": -2.17}, "change_in_work_of_separation_eV_per_guest": {"r²SCAN": -1.06, "PBEsol": -1.02, "RPBE": -1.04}, "at_this_coverage": {"r²SCAN": {"J_m2": -0.13, "percent_of_the_clean_work": -6.1}}, "agreement": "The methods agree on the sign. In r²SCAN, PBEsol and RPBE it lowers the work of this parting, which isn't the easiest. They span 0.04 eV, or 4% of the largest."}}, "structure": {"about": "The lowest form at the boundary, relaxed in r²SCAN, in Å, from the guest outwards. The boundary is normal to z.", "cell": [[10.772, 0.0, 0.0], [5.386, 12.044, 0.0], [0.0, 0.0, 25.739]], "atoms": "S 0.00 0.00 0.00; Ni 1.65 0.27 -1.58; Si 0.14 2.08 -1.05; Si 0.56 -0.19 2.30; Ni -0.95 -2.19 -0.54; Ni -0.95 1.68 1.78; Si 0.32 -1.57 -2.32; Si 0.52 -2.67 1.19; Si -2.26 -0.11 2.34; Si -2.36 2.04 -1.02; Si 3.32 -0.17 0.10; Si 0.30 0.89 -3.41; Si -2.37 -1.53 -2.21; Ni -0.95 -2.01 2.87; Si -2.48 -2.50 1.15; Si 3.01 2.08 -0.92; Ni 2.96 -0.20 2.34; Si -3.78 -0.47 0.55; Si 2.88 -2.31 1.29; Si 0.26 3.66 1.37; Si 2.96 -1.52 -2.27; Ni -3.70 0.26 -1.57; Ni -1.07 2.68 -2.91; Ni 1.49 3.79 -0.57; Si 0.38 -4.06 -0.89; Si 0.36 2.16 3.56; Si -2.42 0.86 -3.40; Ni -1.04 -0.89 -4.09; Si -2.31 3.48 1.20; Ni 1.61 0.36 4.29; Si 2.97 0.91 -3.39; Ni 1.64 -3.39 -2.80; Si -2.41 2.16 3.50; Si -2.43 -4.00 -0.89; Si 2.99 3.54 1.15; Ni 4.36 1.67 1.19; Ni 4.26 -2.19 -0.58; Si 3.05 1.96 3.34; Si 0.28 -1.43 4.74; Si 2.91 -3.97 -0.91; Si 0.26 4.52 -2.30; Si 0.37 -3.89 3.37; Ni 1.85 -4.62 1.42; Ni 1.80 3.87 3.06; Si 0.30 -2.73 -4.59; Si -2.38 -1.43 4.64; Ni -3.79 0.36 4.07; Si -2.39 4.48 -2.31; Si -2.41 -3.84 3.33; Ni 1.65 1.53 -5.19; Si 0.32 3.33 -4.61; Si 3.01 -1.42 4.64; Ni -3.74 -3.34 -2.75; Si -5.09 -1.48 -2.20; Si -5.06 -2.48 1.16; Ni 4.32 2.68 -2.73; Si 0.40 5.80 0.14; Si -2.41 -2.71 -4.56; Si 2.95 4.54 -2.17; Si 0.30 -0.26 -5.84; Si -5.37 -0.14 2.33; Ni -3.78 -4.42 1.12; Ni 4.33 -0.86 -4.05; Si 3.00 -3.91 3.44; Ni -1.05 -5.73 -1.56; Si 0.26 1.00 5.94; Si 5.65 1.97 -0.88; Ni -1.07 2.77 5.29; Si 3.00 -2.71 -4.56; Si 0.27 -5.17 -3.38; Si -2.42 3.31 -4.64; Ni 0.32 5.80 2.40; Si -2.58 5.75 0.01; Si -2.41 -0.27 -5.85; Ni 1.61 -3.26 5.22; Si 2.99 3.33 -4.54; Si -2.44 0.99 5.88; Si -5.06 -3.95 -0.94; Si -2.09 5.73 2.33; Si 0.31 4.61 4.65; Si -2.38 -5.13 -3.35; Si 3.00 -0.24 -5.84; Ni -3.78 1.50 -5.18; Si 5.69 0.89 -3.33; Ni -1.12 -0.81 6.51; Si 3.01 1.00 5.93; Ni 1.65 5.17 -4.07; Si 5.66 3.57 1.15; Si 2.99 -5.14 -3.41; Ni 1.69 -2.08 -6.34; Si 2.71 5.89 2.34; Si 5.66 2.16 3.35; Ni -1.07 -4.51 -5.17; Si 4.25 5.53 0.54; Ni -1.06 -5.61 4.05; Si -2.42 4.59 4.79; Si -5.09 -1.45 4.73; Ni -3.71 -3.27 5.15; Si 3.04 4.60 4.75; Si -5.05 -4.06 3.32; Ni 4.37 2.74 5.19; Si -5.09 -2.69 -4.54; Si 0.32 2.16 -7.00; Ni -6.35 -2.17 3.01; Si 0.27 -2.62 7.03; Ni -1.01 3.96 -6.36; Si 5.67 4.52 -2.21; Si -2.38 2.14 -6.94; Ni -3.78 -2.08 -6.35; Ni -1.05 0.39 -7.64; Si 0.26 -5.02 5.88; Si -5.13 -0.24 -5.85; Si 0.29 3.43 7.06; Ni 4.34 -0.81 6.54; Si -2.43 -2.64 7.03; Si 2.96 2.17 -7.00; Si 0.32 -3.87 -6.94; Si -5.10 -5.10 -3.39; Si 5.65 3.30 -4.55; Ni 1.64 1.64 7.71; Si 2.97 -2.61 7.03; Ni 7.08 3.83 -0.59; Si -2.39 -5.04 5.87; Si -2.43 3.41 7.07; Si 0.31 5.79 -5.84; Si 0.31 -1.43 -8.10; Si 5.68 0.97 5.88; Si 0.27 -0.16 8.28; Si 2.95 -5.02 5.94; Si -2.42 -3.87 -6.96; Si 3.00 3.38 7.03; Ni 1.65 5.22 6.53; Si -2.39 5.77 -5.83; Si 3.01 -3.87 -7.00; Si 5.81 5.85 2.31; Ni 4.30 3.95 -6.35; Ni 7.05 3.99 2.99; Si -2.43 -0.18 8.30; Si 5.67 4.62 4.70; Ni -3.77 1.61 7.68; Si -2.43 -1.46 -8.24; Si 2.96 5.79 -5.85; Ni -6.45 -5.74 -1.60; Ni 4.28 0.41 -7.70; Si 2.97 -1.45 -8.19; Si 2.98 -0.18 8.32; Ni -1.08 -4.41 7.68; Si -5.07 -2.64 7.02; Ni 1.60 -2.00 8.79; Si 5.65 2.15 -6.97; Ni -1.00 -3.23 -8.61; Si -5.08 -5.01 5.91; Ni 1.64 2.78 -8.82; Si 0.28 4.58 -8.20; Ni -6.43 -4.49 -5.19; Si -5.13 -3.85 -7.00; Si 0.23 1.02 -9.48; Ni 7.02 5.12 -4.09; Si -2.39 4.59 -8.11; Ni -6.51 -5.66 4.27; Ni 1.65 -5.63 -7.64; Si 5.65 3.38 7.05; Si -5.14 -1.42 -8.15; Ni -1.08 4.04 8.81; Si -2.42 1.02 -9.42; Si 0.29 2.28 9.50; Si -5.12 -0.19 8.33; Ni -3.69 2.79 -8.62; Ni -3.76 -2.03 8.81; Si 2.94 4.60 -8.14; Si 5.67 5.75 -5.85; Si -2.43 2.24 9.47; Si 2.99 1.00 -9.53; Ni 1.57 -0.82 -9.92; Ni -1.07 0.48 10.06; Si 0.29 5.85 8.32; Si 0.26 -3.78 9.47; Si 2.95 2.25 9.54; Ni -3.80 -5.61 -7.69; Si -2.41 5.87 8.29; Si -2.41 -3.80 9.48; Ni 4.31 4.00 8.81; Si 2.97 5.83 8.34; Ni -3.87 -0.69 -9.84; Si 2.98 -3.74 9.50; Si 0.27 -5.00 -9.41; Si 0.25 -1.35 10.58; Si 0.01 -2.63 -10.55; Ni 6.96 5.22 6.55; Si -2.40 -1.39 10.59; Ni -6.44 -4.38 7.70; Si -2.47 -4.83 -9.55; Si 5.65 4.56 -8.24; Ni 4.31 0.45 10.12; Si 0.13 3.30 -10.57; Ni -2.45 -2.66 -10.47; Si 2.92 -5.00 -9.48; Si 5.61 1.19 -9.55; Si 2.94 -1.36 10.67; Ni -1.12 5.20 -9.92; Si 5.66 2.22 9.48; Si 2.82 -2.72 -10.57; Ni -6.44 -3.24 -8.82; Si -2.68 3.39 -10.55; Si -5.13 -3.77 9.54; Si 3.25 3.29 -10.54; Ni 1.63 -5.54 10.07; Ni -1.21 1.63 -11.42; Si 5.64 5.85 8.31; Si 0.25 4.67 10.68; Si 0.12 -0.33 -11.67; Ni -1.07 -3.18 11.28; Ni 1.59 2.88 11.30; Si -2.35 -0.52 -11.56; Si -2.44 4.68 10.58; Si -4.83 -2.73 -10.54; Si -5.08 -5.03 -9.53; Si -5.10 -1.40 10.68; Ni 4.20 5.34 -9.84; Si 2.98 4.63 10.68; Si 0.19 1.20 11.98; Si 3.00 -0.40 -11.73; Ni -3.77 -5.56 10.12; Si -2.33 1.09 11.95; Ni -3.77 2.84 11.28; Ni 1.48 -4.39 -11.42; Ni 5.63 3.36 -10.47; Si 2.99 1.15 11.97; Ni 1.52 -0.68 12.30; Ni 4.33 1.52 -11.74; Si -5.13 -0.39 -11.71; Ni -3.66 -0.69 12.29; Si 5.68 4.64 10.59; Si 0.37 -4.94 11.95; Si 1.70 3.64 -12.33; Si 0.31 5.62 -11.73; Ni -3.75 -4.50 -11.74; Si 0.47 -2.65 -12.86; Si -2.46 -4.97 11.93; Si 5.62 1.05 11.93; Si 2.89 -4.83 11.98; Si -2.57 5.69 -11.67; Si -2.57 -2.68 -12.74; Si 2.95 5.63 -11.71; Ni -6.49 -3.14 11.30; Ni -1.17 5.35 12.30; Si -2.22 3.37 -12.86; Si -5.09 -4.87 11.97; Si 5.73 5.50 -11.56; Si -6.38 -2.39 -12.33; Ni 4.41 5.33 12.29; Si 5.51 3.34 -12.74"}, "run_times": ["relaxations with the learned potential PET-MAD, which propose the guest's sites, 3 runs (96 to 252 atoms): 71 to 1,019 s each on 16 vCPUs (AMD EPYC, Intel Xeon).", "r²SCAN relaxation, 3 runs (96 atoms): 52 to 413 s each on 8 vCPUs (AMD EPYC, Intel Xeon).", "r²SCAN single point, with a search for lower electronic states, in the DFT code, 2 runs (96 atoms): 412 to 416 s each on 8 vCPUs (AMD EPYC).", "PBEsol stresses of the perfect crystal, for its lattice, in the DFT code (3 atoms): 6 s on 16 vCPUs (AMD EPYC).", "PBEsol single point, with a search for lower electronic states, in the DFT code, 2 runs (96 atoms): 155 to 197 s each on 8 vCPUs (AMD EPYC, Intel Xeon).", "RPBE stresses of the perfect crystal, for its lattice, in the DFT code (3 atoms): 6 s on 16 vCPUs (AMD EPYC).", "RPBE single point, with a search for lower electronic states, in the DFT code, 2 runs (96 atoms): 155 to 210 s each on 8 vCPUs (AMD EPYC).", "r²SCAN relaxation, 6 runs (252 atoms): 16 to 29 s each on one H200.", "r²SCAN relaxation, 16 runs (252 atoms): 159 to 766 s each on 16 vCPUs (AMD EPYC, Intel Xeon).", "r²SCAN single point, with a search for lower electronic states, in the DFT code, 11 runs (252 atoms): 50 to 93 s each on one H200.", "PBEsol single point, with a search for lower electronic states, in the DFT code, 5 runs (252 atoms): 28 to 43 s each on one H200.", "RPBE single point, with a search for lower electronic states, in the DFT code, 4 runs (252 atoms): 36 to 43 s each on one H200.", "RPBE single point, with a search for lower electronic states, in the DFT code (252 atoms): 31 s on one H100.", "r²SCAN single point, with a search for lower electronic states, in the DFT code (252 atoms): 3,157 s on 32 vCPUs (Intel Xeon)."]}